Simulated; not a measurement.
{"formula": "C15H13AgN8O3", "space_group": "P-1", "property": "point defect", "of": {"defect": "C vacancy", "site": ["C", "2i", 0.1624, 0.2631, 0.6283]}, "method": {"name": "r²SCAN+rVV10 supercell at one k-point, searched from several starting structures in PBEsol, corrected for its size, and set against HSE06's band edges", "program": "VASP 6.6.1, with our DFT code for the band edges and the permittivity, and pydefect 0.10.1 for the correction"}, "notes": ["Only the nearest neighbours are listed, so longer bonds may be left out.", "The remaining notes are on the crystal's structure and ground state.", "r²SCAN+rVV10 puts Cu's and Ag's filled d levels too high, so such a compound's gap is typically 0.6 to 1.1 eV too narrow, and can close."], "caution": "Some of these results are doubtful; see the notes after them.", "values": {"stable_charges": null, "transition_levels": null, "formation_energy_with_fermi_level_at_valence_band_top_eV": null, "formation_energy_with_fermi_level_in_mid_gap_eV": null}, "structure": {"cell": {"a": 8.977, "b": 9.051, "c": 11.795, "alpha": 90.5, "beta": 107.34, "gamma": 114.48}, "sites": [["Ag", "2i", 0.1291, 0.4117, 0.1634], ["C", "2i", 0.1221, 0.6365, 0.6725], ["C", "2i", 0.1653, 0.7915, 0.1061], ["C", "2i", 0.1624, 0.2631, 0.6283], ["C", "2i", 0.1686, 0.8036, 0.6683], ["C", "2i", 0.1909, 0.5529, 0.6187], ["C", "2i", 0.2293, 0.1821, 0.9015], ["C", "2i", 0.284, 0.8803, 0.6083], ["C", "2i", 0.2975, 0.8779, 0.2193], ["C", "2i", 0.3052, 0.1875, 0.023], ["C", "2i", 0.3103, 0.6302, 0.5598], ["C", "2i", 0.3433, 0.2645, 0.8403], ["C", "2i", 0.3538, 0.7951, 0.5557], ["C", "2i", 0.401, 0.6493, 0.9801], ["C", "2i", 0.4766, 0.6526, 0.1028], ["C", "2i", 0.4864, 0.2698, 0.0811], ["O", "2i", 0.127, 0.1424, 0.2283], ["O", "2i", 0.2038, 0.0745, 0.4054], ["O", "2i", 0.2588, 0.3289, 0.3865], ["N", "2i", 0.0159, 0.5273, 0.7266], ["N", "2i", 0.0156, 0.3855, 0.7098], ["N", "2i", 0.0606, 0.7244, 0.0146], ["N", "2i", 0.1177, 0.3966, 0.6434], ["N", "2i", 0.1981, 0.1828, 0.3409], ["N", "2i", 0.3205, 0.2894, 0.7235], ["N", "2i", 0.4045, 0.582, 0.1878], ["N", "2i", 0.4741, 0.3842, 0.7094], ["H", "2i", 0.0552, 0.149, 0.6313], ["H", "2i", 0.0906, 0.1172, 0.857], ["H", "2i", 0.1182, 0.8686, 0.7124], ["H", "2i", 0.1869, 0.2611, 0.5433], ["H", "2i", 0.2232, 0.1289, 0.076], ["H", "2i", 0.2527, 0.9462, 0.2669], ["H", "2i", 0.2616, 0.5856, 0.9367], ["H", "2i", 0.3238, 0.7895, 0.2742], ["H", "2i", 0.322, 1.009, 0.6002], ["H", "2i", 0.3664, 0.5663, 0.521], ["H", "2i", 0.4156, 0.9619, 0.2033], ["H", "2i", 0.4473, 0.8614, 0.5121], ["H", "2i", 0.4629, 0.7301, 0.8231]], "relaxed_in": "r²SCAN+rVV10", "starting_structure": "a measured one from the Crystallography Open Database"}, "ground_state": {"method": "r²SCAN+rVV10", "program": "our DFT code", "energy_above_hull_meV_per_atom": 380, "magnetic_order": "none"}, "notes_on_the_results": {"notes": ["Charges from +2 to −2 were calculated, in a supercell of 80 atoms whose images lie 9.0 Å apart. There, at one mean-value k-point, away from Γ, VASP relaxed 16 defect structures with PBEsol, and then, with r²SCAN+rVV10, the best at each charge that the defect held. A relaxation stops, often at its first step in the second functional, once it is predicted to gain under 4 meV more in the first or 8 meV in the second, and that gain is counted. One that runs out of steps may have up to 50 meV left. The size correction (after Kumagai and Oba) uses a static permittivity of 3.5 to 4.2 by axis. Of two sites it is on the one that is lowest at a charge of 0, by 3.19 eV in PBEsol. Its other charges were started only there, and on another site its levels may differ. Of the 15 sites that C has, only three were calculated.", "The band edges are HSE06's, by our DFT code, 4.0 eV apart. Aligned by the mean electrostatic potential, HSE06's valence-band top lies 0.85 eV below r²SCAN+rVV10's, and its conduction-band bottom 0.45 eV above r²SCAN+rVV10's, whose gap is 2.66 eV with the supercell's settings. Unless it is said below, a deep level stays put while those edges move, so its depth changes by that edge's shift.", "The defect's levels aren't settled, since at a charge of +2 and +1 the whole cell rearranged.", "The study goes on without counting those runs of the defect, so none of the numbers below is settled. That leaves no calculated state at a charge of +2 and +1, though one there may be stable. It may lie far lower, so any formation energy below may be far too high, and any charge beyond those that were calculated is a guess. The states that are counted give no level in the gap.", "At a charge of 0, one H atom nearby moves 1.5 Å, into the empty site, and then has 1 N at 1.02 Å, while one other H atom moves 1.0 Å, and 4 atoms have between them formed 2 H–N bonds of 1.02 Å.", "Formation energy, not settled: −0.38 eV with the Fermi level in mid-gap (−0.38 eV at the valence-band top and −0.38 eV at the conduction-band bottom), with a chemical potential, counted from the element at 0 K, of 0.00 eV for C, in equilibrium with elemental C and solid C₃H₆N₆. By these energies the crystal can't form from H₂, N₂ and O₂ at 1000 K and 1 bar (−0.71 eV for H, −1.03 eV for N and −1.10 eV for O), so, of the growths that its competing phases allow, the one that needs the least of those gases is taken, whether or not it is the best. Where the energy is below zero, the defect would form until it had moved the Fermi level. These energies put the crystal 379 meV per atom above its competing phases of other formulas, so it is taken as level with them, which narrows the chemical potentials' range or fixes them.", "At a charge of +2, +1, 0 and −2 at least one starting structure didn't settle, or rearranged the whole cell, and is left out. It didn't settle on every site, so a lower one may have been missed."], "on_the_method": {"known_error": "This sort of defect wasn't checked systematically, but donors' levels deeper than 0.1 eV were 0.4 eV from measured ones on average, and anion vacancies' 0.6 eV; formation energies were 0.5 eV off for Schottky and Frenkel pairs, nearly all in halides, and a like calculation of neutral oxygen vacancies was 0.8 eV off."}}, "run_times": {"this_property": ["Our DFT code, r²SCAN single point, 2 runs (80 atoms): 16 s (18 k-points) and 38 s (60 k-points) on 16 vCPUs (AMD EPYC).", "Our DFT code, r²SCAN single point with band energies, 4 runs (80 atoms): from 22 s (36 k-points, bands at 4 k-points) to 52 s (18 k-points, bands at 70 k-points) on 16 vCPUs (AMD EPYC), summing to 2.2 min.", "Our DFT code, HSE06 single point with band energies (80 atoms, 12 k-points, bands at 2 k-points): 6.3 min on 32 vCPUs (AMD EPYC).", "Our DFT code, r²SCAN DFPT Γ-point phonons, permittivity and Born charges with their ground state (80 atoms, 18 k-points, further k-points of its own for the field's response): 7.3 min on 16 vCPUs (AMD EPYC).", "pydefect, finite-size charge corrections, 16 runs: 2 to 3 s each on 4 vCPUs, summing to 35 s.", "Its runs, timed or not, include those on the perfect crystal, and any on an element, but not those behind its hull of competing phases."]}}